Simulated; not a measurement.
{"formula": "Tm2Cu(SO4)2(TeO3)2", "space_group": "P-1", "property": "magnetic ordering temperature, exchange couplings and magnons", "method": {"name": "r²SCAN+U (U = 3 eV on Cu) fit to collinear orders' energies, with a classical Monte Carlo", "program": "Our DFT code and UppASD 6.0.2", "known_error": "Our tests had too few crystals with such spins to give its error."}, "notes": ["The couplings are from the energies of collinear orders, with the relaxed crystal held. 14 runs were made, in cells of up to 42 atoms. The k-meshes have 18 to 27 points.", "The magnons are from linear spin-wave theory without anisotropy.", "Without a U, this fit gave KCuF₃ five times its measured temperature, so with spins on Cu its temperatures may be far too high.", "The Curie–Weiss temperature is much rougher than an ordering temperature, and can have the wrong sign where couplings compete.", "A coupling's neighbours are the number of such pairs that an atom of its first site has, on average.", "With the same couplings, quantum spins S would have mean-field and Curie–Weiss temperatures (S + 1)/S times as large as these classical ones.", "With a U the couplings and magnons may still be too strong. Classical spins order too low, which can hide that in the temperature.", "The values leave out spin–orbit coupling.", "The remaining notes are on the crystal's structure and ground state.", "Tm is calculated as trivalent, with its 4f electrons held in the core, so their moment and levels are left out. Its PAW file is pslibrary's, regenerated with an added f projector that was set by agreement with VASP.", "Tm's empty 4f level may really lie below the conduction band, and narrow the gap.", "VASP's runs for spin–orbit coupling didn't start from the ground state's filling of the orbitals, and with a U they may have ended in others.", "In our tests on ten oxides and oxychlorides of divalent Cu, the gap in r²SCAN with a U missed measured ones by 0.4 eV on average, and was from 1.0 too narrow to 0.4 too wide.", "The ground state's values with spin–orbit coupling are our DFT code's without it, plus the changes that VASP finds in r²SCAN+U, since our DFT code can't add it with our PAW files that hold 4f electrons in the core.", "r²SCAN+U can choose the wrong magnetic order, or give one to a crystal that really has none."], "caution": "Some of these results are doubtful; see the notes after them.", "values": {"neel_temperature_without_4f_moments_K": null, "mean_field_temperature_without_4f_moments_K": 6.4, "curie_weiss_temperature_without_4f_moments_K": -6.4, "model_keeps_the_order": true, "magnon_bandwidth_meV": 3.3, "fastest_magnon_speed_km_per_s": 2.6, "slowest_magnon_speed_km_per_s": 0.08, "mean_spins_with_what_they_induce_μB": {"Cu": 1.0}, "chief_couplings": [{"pair": "Cu–Cu", "distance_Å": 5.13, "neighbours": 2, "spins": "opposed", "J_meV": -0.82}, {"pair": "Cu–Cu", "distance_Å": 7.77, "neighbours": 2, "spins": "opposed", "J_meV": 0.0}, {"pair": "Cu–Cu", "distance_Å": 8.04, "neighbours": 2, "spins": "opposed", "J_meV": 0.0}, {"pair": "Cu–Cu", "distance_Å": 8.22, "neighbours": 2, "spins": "parallel", "J_meV": 0.0}, {"pair": "Cu–Cu", "distance_Å": 8.25, "neighbours": 2, "spins": "parallel", "J_meV": 0.0}, {"pair": "Cu–Cu", "distance_Å": 8.83, "neighbours": 2, "spins": "opposed", "J_meV": 0.0}, {"pair": "Cu–Cu", "distance_Å": 8.93, "neighbours": 2, "spins": "parallel", "J_meV": 0.0}]}, "structure": {"cell": {"a": 5.133, "b": 7.768, "c": 8.036, "alpha": 62.62, "beta": 73.96, "gamma": 85.04}, "sites": [["Tm", "2i", 0.0671, 0.2513, 0.5206], ["Cu", "1a", 0, 0, 0], ["Te", "2i", 0.4924, 0.7252, 0.1562], ["S", "2i", 0.2574, 0.748, 0.7482], ["O", "2i", 0.1431, 0.7453, 0.9372], ["O", "2i", 0.1444, 0.5856, 0.7369], ["O", "2i", 0.1771, 0.9242, 0.5907], ["O", "2i", 0.2487, 0.5577, 0.3915], ["O", "2i", 0.2505, 0.9271, 0.1609], ["O", "2i", 0.2723, 0.1889, 0.7504], ["O", "2i", 0.4451, 0.2616, 0.2891]], "relaxed_in": "r²SCAN+U (U = 3 eV on Cu)", "starting_structure": "a measured one from the Crystallography Open Database"}, "ground_state": {"method": "r²SCAN+U", "program": "our DFT code", "energy_above_hull_meV_per_atom": 0, "magnetic_order_without_4f_moments": "antiferromagnetic"}, "notes_on_the_results": {"notes": ["They are fitted to E = −Σ J e·e over pairs of unit vectors, so a positive J favours parallel spins. There are 7 couplings, out to 8.9 Å, which take in those of longer bonds. They have as many terms as there are energies, so nothing tests the fit. The 4f spins of Tm are left out, since those electrons are held in the core. So these results are for the other spins alone. In the real crystal the 4f spins couple to those, which can change the order, its temperature and its magnons, most where the other spins' own couplings are weak.", "All of one atom's couplings add up to: Cu +1.66 meV. In such a sum each counts as positive where it favours this order. In the model, parallel spins lie 1.7 meV per spin above this order, with the structure held.", "In the model this order is stable against every small turn, so no spiral, canting or other order lies lower.", "In a classical Monte Carlo (UppASD) it orders at 0.72 K, against 6.4 K in mean field. Its couplings of over a twentieth of the strongest join the spins only into chains. The Monte Carlo's figure then rests on what little holds the order together, and on the shape of the sample that was simulated, so it isn't given as a value. Whether and where the real crystal orders would also depend on quantum fluctuations and on the anisotropy, which is left out."]}, "run_times": {"this_property": ["Our DFT code, r²SCAN+U single point, 14 runs (42 atoms, spin-polarised): from 21 s to 38 s (both of those: 24 k-points) on 16 vCPUs (AMD EPYC), summing to 6.4 min.", "UppASD, classical Heisenberg Monte Carlo temperature scan with the model's ground state and spin waves (2 spins and 14 couplings per cell, supercells of some thousands of spins): 34 s on 16 vCPUs (Intel Xeon).", "Together these used 1.9 vCPU-hours."]}}